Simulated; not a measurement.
{"material": "amorphous SiO₂/largely crystalline HfO₂ with an oxide layer of 75% Ho and 25% Ba", "family": "dipole layers between amorphous silica and largely crystalline hafnia", "design": {"dopant": "Ba", "codopant": "Ho", "share": 75}, "added_cations_1e14_per_cm2": {"Ba": 1.81, "Ho": 5.44}, "method": "Learned potentials made this structure. NEP89 quenched the two films, and PET-MAD relaxed them, and then, with every mass set to 25 u, melted the middle of the stack at 5000 K, held it at 3200 K for 4.5 ps, cooled it to 1400 K in 9 ps and then to 100 K, and relaxed it. r²SCAN in our DFT code at 500 eV (PAW, Γ point, dipole correction) then relaxed it for up to 12 steps, towards 0.12 eV/Å. Atoms tagged 0 stayed where the potentials put them, and those tagged 2 moved as one body. The undoped stacks' and crystalline oxides' values were calculated beforehand in our DFT code, with the same PAW files. A threshold shift is the vacuum step of a blank, which is the same stack with a layer of HfO₂, less this stack's. The learned potential is poor for open 4f shells, so it melted Y in place of Ho, and only the DFT relaxation tells the two apart. There Ho is trivalent, with its 4f electrons held in the core, so their levels are left out of the gap.", "check_against_measurements": "This method missed its check: for six elements, differences between mean shifts were 0.32 V off, where 0.25 was allowed and predicting no change gives 0.44. That supports a large change's direction, and not its size. The other quantities are unchecked. No measured shift was compared for Ba. No measured shift was compared for Ho.", "limits": "There is no silicon channel, gate metal or fixed charge, and the layer was put at the interface by hand. The potentials have no explicit long-range electrostatics. PET-MAD's energies favour large dipoles more than r²SCAN's do, so it probably exaggerates differences between layers. The slab's free faces can set its gap. The melt's height is fixed by an assumed volume for each oxide, which the added thickness mostly repeats.", "note": "This is one small glass. Its step scatters from glass to glass by 0.6 to 1.2 V, depending on the layer, so only the mean of many is a prediction. A state's shares are as our DFT code divides it among the atoms, and another division would give other shares.", "caution": "Some of these results are doubtful; see the notes after them.", "zero_of_the_shifts": "The blank only adds HfO₂ to HfO₂, which should shift nothing, yet its vacuum step lies 0.26 ± 0.05 V from that of the stack with no layer, for an unknown cause. So the zero of these shifts is unsure by about that much, and those from the blank were mostly more negative than the measured ones.", "threshold_shift_of_all_cells_V": {"mean": -0.553, "standard_error": 0.078, "cells": 128, "mean_from_the_stack_with_no_layer": -0.289}, "r2SCAN": {"vacuum_step_hafnia_less_silica_eV": -0.586, "slab_gap_eV": 4.035, "highest_filled_state_shares": {"Si": 0.0, "O": 0.94, "Hf": 0.01, "Ba": 0.01, "Ho": 0.03}, "lowest_empty_state_shares": {"Si": 0.24, "O": 0.66, "Hf": 0.01, "Ba": 0.01, "Ho": 0.08}, "threshold_shift_V": -0.662, "largest_force_left_eV_per_angstrom": 0.102, "dopants": {"Ba": {"effective_coordination_number": 5.99, "oxygen_bond_angstrom": 2.83, "share_of_its_oxygens_on_Si": 0.36, "share_of_its_oxygens_on_Hf": 0.57}, "Ho": {"effective_coordination_number": 4.56, "oxygen_bond_angstrom": 2.219, "share_of_its_oxygens_on_Si": 0.36, "share_of_its_oxygens_on_Hf": 0.61}}, "Si_O_Si_bridges": 44, "oxygens_on_one_Si": 8, "O_O_bonds": 0}, "structure_from_the_learned_potentials": {"cell_angstrom": [10.5, 10.5, 29.0], "elements": "Si O O O O O O Si O Si O O Si O Si Si O O O O O O O Si O Si Si Si O Si O O Si O Si O O O Si Si O O O O O O Si Si O O O O O O Si Si O O O O O Si Si O O O O Si O Si O Si Hf O O Hf O O Hf Hf Hf O O Hf O O Hf O O O O O O Hf Hf O O Hf O O O O O O O O Hf O O Hf O O Hf Hf O O Hf O O O O O O Hf O Hf O O O Hf O O O Hf Hf Hf Hf O O O O O Hf Hf Ba Ho O O O O Ho O O O O Ho O Ho O Ho Ba O Ho", "tags": "1110101010101110100110010101011000111110100101100001110011010011010000012111122211122211212122121112111211122212212212112221211112122121212122221111111111111111111", "positions_angstrom": [[8.041, 3.194, 11.558], [2.584, 10.026, 11.402], [6.756, 6.088, 14.451], [4.388, 4.452, 5.964], [1.633, 7.616, 11.797], [7.135, 4.186, 5.896], [1.823, 3.467, 11.371], [8.097, 5.47, 6.272], [7.825, 4.149, 12.878], [2.338, 1.19, 5.708], [6.121, 1.144, 9.7], [5.652, 2.505, 7.341], [9.319, 6.528, 10.312], [7.674, 6.284, 9.964], [6.374, 4.861, 13.479], [0.326, 8.301, 8.333], [9.06, 9.21, 13.421], [5.387, 7.601, 7.941], [7.51, 8.94, 6.875], [9.347, 7.162, 11.8], [1.85, 6.843, 14.452], [2.685, 3.723, 7.676], [7.8, 0.941, 7.465], [0.387, 3.606, 10.515], [9.202, 10.196, 5.319], [5.722, 1.325, 11.277], [0.176, 9.542, 5.65], [2.552, 7.221, 13.069], [9.549, 5.746, 5.571], [3.366, 3.16, 10.83], [10.274, 5.164, 10.258], [5.148, 8.707, 5.679], [6.307, 1.23, 8.113], [0.181, 9.492, 7.265], [1.405, 9.003, 10.952], [3.49, 0.423, 13.859], [9.622, 7.768, 9.297], [7.116, 1.879, 11.911], [7.37, 4.973, 9.01], [5.132, 10.328, 5.936], [5.87, 5.397, 12.015], [1.743, 5.409, 5.736], [5.978, 4.854, 8.177], [3.408, 5.861, 12.71], [0.517, 6.892, 7.543], [3.31, 2.082, 9.593], [4.455, 5.828, 11.412], [0.481, 6.482, 5.969], [0.49, 7.967, 5.183], [2.345, 2.781, 5.25], [3.814, 0.568, 5.39], [7.744, 9.107, 11.005], [1.52, 8.724, 9.35], [9.651, 2.93, 11.367], [2.765, 4.144, 6.106], [6.256, 7.944, 6.611], [7.554, 3.732, 10.059], [0.44, 10.349, 15.414], [8.501, 5.274, 7.847], [4.529, 2.385, 11.677], [6.557, 0.323, 5.273], [7.849, 10.387, 6.204], [3.718, 10.025, 12.584], [10.428, 9.557, 11.267], [1.267, 0.123, 5.078], [0.812, 2.782, 9.163], [5.297, 0.058, 7.561], [2.272, 2.344, 8.421], [1.971, 1.234, 7.291], [5.749, 4.013, 6.787], [7.004, 6.656, 5.992], [9.06, 8.84, 11.872], [10.076, 2.226, 23.486], [4.218, 9.552, 19.165], [7.332, 3.975, 20.282], [0.73, 5.73, 19.698], [8.54, 0.77, 16.367], [3.678, 3.975, 23.913], [2.236, 7.474, 22.391], [4.827, 5.723, 23.479], [3.229, 3.803, 18.454], [9.705, 9.426, 18.139], [7.298, 5.61, 18.094], [10.074, 5.726, 23.495], [6.076, 5.724, 21.894], [6.118, 0.473, 23.861], [0.52, 2.236, 19.82], [1.859, 9.201, 18.069], [8.927, 7.477, 23.922], [3.531, 0.446, 16.535], [8.93, 0.482, 23.921], [1.903, 0.485, 20.214], [8.928, 3.974, 23.917], [4.825, 9.221, 23.485], [0.529, 9.27, 19.75], [0.826, 9.219, 21.91], [9.827, 0.497, 20.076], [8.723, 4.026, 18.125], [8.587, 7.73, 16.066], [0.869, 3.977, 23.859], [7.311, 7.471, 20.264], [3.983, 7.899, 16.53], [10.005, 4.016, 19.858], [3.354, 9.222, 22.097], [10.119, 7.464, 19.935], [2.096, 7.559, 20.227], [3.232, 7.655, 18.403], [8.605, 2.227, 22.097], [0.87, 0.476, 23.86], [7.491, 7.476, 22.388], [7.172, 2.342, 18.182], [3.678, 7.474, 23.912], [10.077, 9.225, 23.497], [6.226, 5.696, 19.776], [8.604, 9.228, 22.11], [3.35, 5.724, 22.096], [8.45, 0.507, 18.418], [0.833, 2.225, 21.904], [4.986, 7.186, 19.253], [6.955, 0.476, 20.119], [0.824, 5.729, 21.908], [3.357, 2.223, 22.103], [6.119, 3.981, 23.86], [6.04, 2.422, 19.782], [3.679, 0.472, 23.916], [6.021, 9.054, 19.751], [4.321, 1.927, 18.919], [1.787, 2.244, 18.109], [5.282, 3.866, 14.119], [7.492, 0.477, 22.393], [2.002, 3.906, 20.241], [8.603, 5.727, 22.107], [6.118, 7.47, 23.856], [8.914, 9.574, 15.345], [7.489, 3.977, 22.388], [3.03, 0.484, 18.405], [4.825, 2.224, 23.492], [7.047, 9.217, 18.079], [6.079, 2.23, 21.909], [3.88, 3.952, 16.651], [0.868, 7.476, 23.869], [6.079, 9.22, 21.903], [2.24, 3.974, 22.387], [2.242, 0.473, 22.389], [5.748, 1.534, 15.557], [3.073, 4.564, 14.817], [3.586, 8.5, 13.302], [3.923, 4.626, 10.447], [2.371, 5.749, 18.34], [1.243, 3.583, 14.989], [0.136, 2.068, 16.116], [5.15, 10.358, 11.771], [4.862, 4.246, 19.569], [6.82, 9.581, 15.085], [10.031, 5.676, 17.999], [8.707, 7.456, 18.268], [4.543, 7.272, 10.773], [6.085, 8.338, 9.845], [9.074, 3.708, 16.232], [6.238, 7.768, 15.838], [9.689, 5.626, 14.694], [9.752, 2.131, 18.203], [2.497, 9.495, 15.413]]}, "structure_after_r2SCAN": {"cell_angstrom": [10.5, 10.5, 29.0], "elements": "Si O O O O O O Si O Si O O Si O Si Si O O O O O O O Si O Si Si Si O Si O O Si O Si O O O Si Si O O O O O O Si Si O O O O O O Si Si O O O O O Si Si O O O O Si O Si O Si Hf O O Hf O O Hf Hf Hf O O Hf O O Hf O O O O O O Hf Hf O O Hf O O O O O O O O Hf O O Hf O O Hf Hf O O Hf O O O O O O Hf O Hf O O O Hf O O O Hf Hf Hf Hf O O O O O Hf Hf Ba Ho O O O O Ho O O O O Ho O Ho O Ho Ba O Ho", "tags": "1110101010101110100110010101011000111110100101100001110011010011010000012111122211122211212122121112111211122212212212112221211112122121212122221111111111111111111", "positions_angstrom": [[8.09, 3.264, 11.535], [2.619, 10.116, 11.282], [6.959, 6.335, 14.319], [4.388, 4.452, 5.964], [1.652, 7.753, 11.85], [7.135, 4.186, 5.896], [1.855, 3.55, 11.318], [8.097, 5.47, 6.272], [7.903, 4.304, 12.782], [2.338, 1.19, 5.708], [6.172, 1.215, 9.694], [5.652, 2.505, 7.341], [9.32, 6.564, 10.286], [7.674, 6.328, 9.934], [6.514, 5.108, 13.375], [0.326, 8.301, 8.333], [9.264, 9.316, 13.337], [5.387, 7.601, 7.941], [7.51, 8.94, 6.875], [9.395, 7.228, 11.754], [2.052, 7.014, 14.483], [2.685, 3.723, 7.676], [7.8, 0.941, 7.465], [0.411, 3.642, 10.485], [9.202, 10.196, 5.319], [5.774, 1.409, 11.266], [0.176, 9.542, 5.65], [2.659, 7.379, 13.057], [9.549, 5.746, 5.571], [3.404, 3.231, 10.81], [10.273, 5.197, 10.233], [5.148, 8.707, 5.679], [6.307, 1.23, 8.113], [0.181, 9.492, 7.265], [1.444, 9.069, 10.898], [3.47, 0.588, 13.705], [9.591, 7.796, 9.253], [7.166, 1.956, 11.918], [7.369, 5.0, 9.004], [5.132, 10.328, 5.936], [5.949, 5.63, 11.924], [1.743, 5.409, 5.736], [5.978, 4.854, 8.177], [3.472, 6.003, 12.657], [0.517, 6.892, 7.543], [3.331, 2.133, 9.586], [4.488, 5.942, 11.347], [0.481, 6.482, 5.969], [0.49, 7.967, 5.183], [2.345, 2.781, 5.25], [3.814, 0.568, 5.39], [7.766, 9.152, 10.997], [1.555, 8.673, 9.321], [9.689, 2.956, 11.344], [2.765, 4.144, 6.106], [6.256, 7.944, 6.611], [7.579, 3.768, 10.042], [0.716, 10.592, 15.29], [8.501, 5.274, 7.847], [4.59, 2.478, 11.643], [6.557, 0.323, 5.273], [7.849, 10.387, 6.204], [3.739, 10.155, 12.476], [10.451, 9.627, 11.11], [1.267, 0.123, 5.078], [0.813, 2.785, 9.147], [5.297, 0.058, 7.561], [2.272, 2.344, 8.421], [1.971, 1.234, 7.291], [5.749, 4.013, 6.787], [7.004, 6.656, 5.992], [9.123, 8.913, 11.806], [10.506, 2.537, 23.319], [4.622, 9.841, 18.989], [7.761, 4.282, 20.1], [1.137, 6.034, 19.524], [8.87, 1.065, 16.236], [4.108, 4.285, 23.745], [2.666, 7.784, 22.224], [5.257, 6.034, 23.311], [3.634, 4.085, 18.343], [10.096, 9.706, 17.986], [7.694, 5.909, 17.933], [10.504, 6.036, 23.327], [6.506, 6.035, 21.726], [6.548, 0.784, 23.693], [0.932, 2.527, 19.663], [2.257, 9.505, 17.875], [9.356, 7.787, 23.754], [3.893, 0.723, 16.363], [9.36, 0.793, 23.753], [2.321, 0.782, 20.046], [9.357, 4.284, 23.749], [5.255, 9.531, 23.317], [0.944, 9.563, 19.584], [1.256, 9.529, 21.742], [10.24, 0.787, 19.928], [9.112, 4.322, 18.0], [8.866, 7.988, 15.955], [1.299, 4.287, 23.692], [7.726, 7.77, 20.088], [4.338, 8.174, 16.353], [10.427, 4.317, 19.696], [3.784, 9.533, 21.93], [10.534, 7.764, 19.778], [2.515, 7.878, 20.05], [3.64, 7.953, 18.241], [9.035, 2.537, 21.93], [1.3, 0.786, 23.692], [7.921, 7.786, 22.22], [7.563, 2.642, 18.029], [4.108, 7.784, 23.744], [10.507, 9.535, 23.329], [6.628, 5.997, 19.615], [9.034, 9.538, 21.942], [3.78, 6.034, 21.928], [8.845, 0.792, 18.288], [1.263, 2.535, 21.736], [5.418, 7.486, 19.035], [7.371, 0.782, 19.962], [1.254, 6.039, 21.74], [3.787, 2.533, 21.935], [6.549, 4.291, 23.692], [6.446, 2.73, 19.63], [4.109, 0.782, 23.748], [6.421, 9.353, 19.595], [4.756, 2.213, 18.722], [2.193, 2.536, 17.969], [5.419, 4.133, 14.022], [7.922, 0.787, 22.225], [2.412, 4.213, 20.088], [9.033, 6.037, 21.939], [6.548, 7.781, 23.688], [9.196, 9.834, 15.243], [7.919, 4.287, 22.22], [3.436, 0.789, 18.242], [5.255, 2.534, 23.324], [7.456, 9.527, 17.942], [6.509, 2.541, 21.741], [4.266, 4.203, 16.543], [1.298, 7.786, 23.702], [6.509, 9.53, 21.735], [2.67, 4.284, 22.219], [2.671, 0.783, 22.221], [6.13, 1.92, 15.587], [3.323, 4.863, 14.802], [3.7, 8.646, 13.207], [3.977, 4.693, 10.435], [2.778, 6.041, 18.183], [1.558, 3.821, 14.903], [0.437, 2.315, 15.964], [5.192, 10.44, 11.708], [5.273, 4.534, 19.443], [7.114, 9.864, 15.013], [10.412, 5.985, 17.838], [9.087, 7.746, 18.147], [4.505, 7.366, 10.662], [6.122, 8.354, 9.83], [9.405, 3.962, 16.102], [6.556, 8.026, 15.718], [9.95, 5.9, 14.615], [10.147, 2.419, 18.058], [2.758, 9.762, 15.36]]}, "notes_on_the_results": {"known_limit": "Where our DFT code holds a lanthanide's 4f shell in the core, it uses pslibrary's PAW files with an added f projector. That projector was set by agreement with VASP, so a repeat in VASP isn't wholly independent. "}, "run_times": ["melt and quench of 2 cells with the learned potential PET-MAD, 64 runs (163 atoms): 2,783 to 5,676 s each on 4 vCPUs (AMD EPYC, Intel Xeon).", "r²SCAN relaxation in our DFT code, 128 runs (163 atoms): 131 to 1,271 s each on 16 vCPUs (AMD EPYC, Intel Xeon).", "HSE06 single point in our DFT code, 4 runs (163 atoms): 660 to 1,453 s each on 16 vCPUs (Intel Xeon)."]}